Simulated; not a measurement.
{"formula": "NiP2O7", "space_group": "P2_1", "property": "lattice thermal conductivity", "of": {"temperature_K": 600}, "method": {"name": "the phonons' Boltzmann equation with three-phonon, four-phonon and isotope scattering, and wave-like tunnelling between branches, on forces from r²SCAN+U", "program": "The DFT code, phono3py 4.13 and FourPhonon 1.3, with our own scripts for the force constants", "known_error": "In our test of r²SCAN near 300 K on 44 crystals that are bonded in three dimensions, it lay typically 13% above single crystals' measured values and 50% above polycrystals', and one in ten was off by a factor of 2."}, "notes": ["The crystal is taken as perfectly ordered, and any mixing of its elements on one kind of site, as in a solid solution, would usually lower the conductivity, and greatly if their masses differ widely.", "The conductivity is a mean over directions, for the perfect lattice as it is at 0 K, whether or not that survives to this temperature.", "The force constants were fitted to the forces in 142 randomly displaced supercells, with Born charges found by perturbation theory with r²SCAN+U.", "The strongest bonds set the cubic forces' share, which says little of a loosely held atom.", "The carriers' medians are weighted by the heat that each mode carries, and that of the free path needn't be the product of the other two. These medians follow whichever modes still carry the heat, so more scattering can raise them.", "Branches are counted from the lowest at each wavevector.", "The phonons' mesh has 315 wavevectors, and a listed mode's share of the heat is that of all its equivalent wavevectors together. The modes nearest Γ also stand for the longer waves that the mesh misses, so their shares, and those of the lowest frequencies, depend on the mesh. The four-phonon rates are sampled at random, so the lifetime and share of a mode that is scattered mostly that way can be far off.", "Tunnelling between branches is in the conductivity, and is left out of the shares of the heat and of the medians.", "An element's sites are numbered in the order in which the structure lists them.", "Wavevectors q are in the reciprocal axes of the conventional cell.", "The remaining notes are on the crystal's structure and ground state.", "In a compound of low-spin Fe, Co or Ni without moments, the gap in r²SCAN+U can be too wide as well as too narrow."], "caution": "The crystal's structure or ground state is in some doubt; see the notes after the results.", "structure": {"cell": {"a": 4.621, "b": 7.582, "c": 6.729, "beta": 105.83}, "sites": [["Ni", "2a", 0.2213, 0, 0.2282], ["P", "2a", 0.2255, 0.7323, 0.6005], ["P", "2a", 0.3892, 0.3213, 0.008], ["O", "2a", -0.0584, 0.6932, 0.6678], ["O", "2a", 0.1497, 0.4623, 0.9625], ["O", "2a", 0.1103, 0.8353, 0.4013], ["O", "2a", 0.2825, 0.1308, 0.0108], ["O", "2a", 0.4238, 0.8679, 0.7619], ["O", "2a", 0.4122, 0.5672, 0.5885], ["O", "2a", 0.4019, 0.8119, 0.1335]], "relaxed_in": "r²SCAN+U (U = 2.4 eV on Ni)", "starting_structure": "a calculated one from the Alexandria database"}, "values": {"conductivity_W_per_m_K": 2.6, "conductivity_by_axis_W_per_m_K": {"a": 3.4, "b": 2.2, "c": 2.6}, "principal_conductivities_W_per_m_K": [2.2, 2.2, 3.6], "isotopically_pure_conductivity_W_per_m_K": 2.6, "conductivity_in_100_nm_grains_W_per_m_K": 2.3, "conductivity_by_axis_within_one_100_nm_grain_W_per_m_K": {"a": 3.1, "b": 2.0, "c": 2.2}, "frequency_below_which_heat_is_carried_in_100_nm_grains_cm-1": {"50%": 98, "90%": 361}, "percent_of_heat_by_the_lowest_three_branches_in_100_nm_grains": 54, "lattice_thermal_diffusivity_mm2_per_s": 0.85, "isochoric_heat_capacity_MJ_per_m3_K": 3.11, "heat_carriers": {"median_free_path_nm": 7.1, "median_speed_km_per_s": 3.3, "median_lifetime_ps": 2.0, "percent_of_heat_capacity_that_carries_half_the_heat": 0.86}, "frequency_below_which_heat_is_carried_cm-1": {"50%": 83, "90%": 333}, "percent_of_heat_by_frequency_cm-1": {"0 to 50": 22, "50 to 100": 35, "100 to 150": 16, "150 to 200": 9, "200 to 250": 3, "250 to 300": 4, "300 to 350": 3, "350 to 400": 2, "400 to 450": 1, "450 to 500": 1, "over 500": 4}, "percent_of_heat_by_branch": {"1": 18, "2": 26, "3": 17, "4": 4, "5": 6, "6": 4, "7 to 60": 26}, "modes_that_carry_the_most_heat": [{"branch": 3, "at": "q = (1/9, 0, 0)", "equivalent_wavevectors": 2, "frequency_cm-1": 59, "speed_km_per_s": 7.2, "lifetime_ps": 6.8, "percent_of_heat": 3.9}, {"branch": 2, "at": "q = (0, 1/5, 0)", "equivalent_wavevectors": 2, "frequency_cm-1": 47, "speed_km_per_s": 5.2, "lifetime_ps": 10, "percent_of_heat": 3.5}, {"branch": 2, "at": "q = (1/9, 1/5, 0)", "equivalent_wavevectors": 4, "frequency_cm-1": 50, "speed_km_per_s": 4.8, "lifetime_ps": 7.4, "percent_of_heat": 3.4}, {"branch": 3, "at": "q = (0, 0, 1/7)", "equivalent_wavevectors": 2, "frequency_cm-1": 46, "speed_km_per_s": 6.2, "lifetime_ps": 8.9, "percent_of_heat": 3.2}, {"branch": 1, "at": "q = (1/9, 0, −1/7)", "equivalent_wavevectors": 2, "frequency_cm-1": 34, "speed_km_per_s": 3.9, "lifetime_ps": 14, "percent_of_heat": 2.3}, {"branch": 2, "at": "q = (1/9, 0, −1/7)", "equivalent_wavevectors": 2, "frequency_cm-1": 50, "speed_km_per_s": 5.0, "lifetime_ps": 8.5, "percent_of_heat": 2.3}, {"branch": 1, "at": "q = (0, 0, 1/7)", "equivalent_wavevectors": 2, "frequency_cm-1": 27, "speed_km_per_s": 3.8, "lifetime_ps": 16, "percent_of_heat": 2.2}, {"branch": 2, "at": "q = (1/9, 0, 0)", "equivalent_wavevectors": 2, "frequency_cm-1": 38, "speed_km_per_s": 4.7, "lifetime_ps": 8.7, "percent_of_heat": 2.1}], "heat_capacity_weighted_anharmonic_linewidth_percent_of_frequency": 3.4, "cubic_forces_at_classical_thermal_displacements_percent_of_harmonic": 19, "four_phonon_percent_of_heat_carrying_phonons_scattering": 30, "tunnelling_percent_of_conductivity": 27}, "ground_state": {"method": "r²SCAN+U", "program": "dft", "energy_above_hull_meV_per_atom": 193, "magnetic_order": "none"}, "notes_on_the_results": {"notes": ["The direction of the lowest principal value lies 18° from the normal to a and b.", "The conductivity would be 39% higher without four-phonon scattering, and 1% lower in the relaxation-time approximation.", "Our own correction for the longest sound waves, which phono3py's mesh samples poorly, gives 11% of the conductivity.", "The grains' walls are taken to scatter every phonon. The conductivity in grains includes 0.72 W/(m K) of tunnelling, which was calculated again with the walls' scattering added to the modes' widths. The values by axis within one grain include tunnelling.", "Tunnelling isn't calculated again for the mean values without four-phonon scattering and with one isotope of each element, but is held at 0.71 W/(m K).", "By the fitted force constants, the lowest optical mode at Γ is 86 cm⁻¹, with 77% of its kinetic energy on O (19% on O7 and 14% on O3) and 17% on P; and the lowest mode of the waves that double the cell, at q = (0, 1/2, 0), is 65 cm⁻¹, with 71% of its kinetic energy on O (18% on O7 and 12% on O2), 16% on P and 13% on Ni. A mode can be low because its atoms are heavy, so these shares needn't show which atom is held most loosely.", "A separate calculation of its harmonic spectrum, by frozen waves, found no imaginary mode at its own wavevectors.", "The remaining notes are on the crystal's structure and ground state.", "The crystal's relaxation moved far from the starting structure."]}, "run_times": {"this_property": ["Drawing of randomly displaced supercells: 4 s on 4 vCPUs (Intel Xeon).", "r²SCAN+U single point, 146 runs: from 6 s (60 atoms, 12 k-points) to 86 s (100 atoms, 12 k-points) on 16 vCPUs, summing to 47 min.", "r²SCAN+U DFPT permittivity and Born charges with their ground state (20 atoms, 96 k-points, further k-points of its own for the field's response): 3.0 min on 16 vCPUs (Intel Xeon).", "phono3py and FourPhonon, phonon Boltzmann transport with three-phonon scattering and randomly sampled four-phonon processes, after a fit of force constants to given forces (20 atoms, 315 three-phonon q-points): 15 min on 16 vCPUs (AMD EPYC).", "Together these used 17 vCPU-hours."]}}